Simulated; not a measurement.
{"material": "amorphous Ga₆₂Zn₃₈ oxide", "nominal_atomic_percent": {"Ga": 26.84, "O": 56.71, "Zn": 16.45}, "how_its_cells_were_made": "The learned potential PET-MAD-S 1.6 cooled 6 melts of about 97 atoms (starting temperature 2600 to 3400 K) at 57 to 76 K/ps, with its pressure corrected to DFT's, to 45% of their starting temperature, and then to 300 K in a few ps. VASP, in r²SCAN+rVV10 without spin, then relaxed each glass's atoms and volume at 0 K. Springs kept the hot anions from pairing. So fast a quench leaves more disorder than a real glass has, and the composition may really crystallise or unmix.", "cell": "Number 1 of 6. One cell's values scatter about the glass's.", "atoms_in_the_cell": {"Ga": 26, "O": 55, "Zn": 16}, "structure": {"method": "A learned potential's quench, last relaxed in r²SCAN+rVV10 by our DFT code.", "cubic_cell_side_angstrom": 10.644, "positions_angstrom": {"Ga": [[9.99, 0.1, 8.77], [0.18, 8.3, 3.37], [5.75, 10.04, 4.19], [8.59, 5.18, 9.65], [3.81, 0.46, 2.37], [2.06, 5.98, 4.84], [8.65, 8.03, 7.98], [5.91, 2.25, 8.03], [5.31, 2.94, 3.39], [7.84, 2.81, 5.4], [9.66, 10.45, 1.22], [1.64, 2.28, 8.07], [4.08, 9.1, 0.12], [2.62, 1.46, 5.06], [6.72, 8.97, 1.61], [5.82, 7.87, 6.5], [3.08, 7.59, 8.12], [1.82, 0.94, 0.2], [5.73, 3.67, 0.17], [5.42, 5.45, 4.58], [2.45, 4.91, 10.23], [6.55, 10.07, 8.89], [10.35, 0.35, 4.45], [3.6, 3.89, 6.33], [0.03, 3.39, 4.15], [0.36, 8.19, 6.51]], "O": [[10.5, 10.12, 2.8], [1.21, 3.73, 9.5], [6.76, 4.86, 9.75], [3.77, 5.6, 5.55], [0.39, 7.66, 1.58], [8.6, 7.07, 9.46], [0.8, 6.28, 6.16], [1.5, 4.51, 3.89], [3.86, 7.47, 0.87], [9.16, 7.51, 6.32], [9.96, 3.73, 2.5], [2.23, 8.41, 6.72], [9.51, 4.92, 7.99], [6.51, 3.38, 1.81], [8.19, 0.24, 9.19], [6.54, 6.74, 5.21], [9.01, 3.22, 10.09], [4.88, 9.06, 5.46], [8.46, 9.11, 0.96], [6.47, 3.85, 4.64], [4.8, 6.96, 7.74], [3.1, 0.02, 4.02], [2.17, 6.23, 8.92], [3.41, 9.11, 9.08], [6.67, 7.19, 2.12], [1.37, 2.22, 1.39], [7.52, 2.55, 7.17], [3.85, 2.8, 4.86], [10.23, 9.09, 8.03], [6.02, 2.13, 9.89], [0.3, 9.35, 5.06], [4.02, 2.27, 2.19], [10.53, 1.6, 7.9], [2.93, 10.31, 0.97], [0.87, 1.78, 4.5], [2.46, 1.02, 6.79], [6.06, 1.25, 4.04], [4.63, 4.95, 3.0], [9.35, 3.92, 5.32], [5.44, 0.47, 7.85], [8.55, 1.24, 1.52], [4.28, 4.77, 10.49], [0.16, 0.12, 10.45], [9.66, 6.84, 3.7], [2.05, 7.54, 3.78], [7.42, 9.44, 3.58], [1.88, 3.72, 6.91], [9.12, 5.51, 0.81], [2.67, 1.39, 9.32], [5.89, 9.45, 10.52], [8.8, 1.33, 4.68], [6.99, 8.76, 7.64], [1.83, 5.2, 1.3], [5.16, 9.83, 2.4], [4.84, 3.71, 7.65]], "Zn": [[5.27, 5.39, 8.7], [9.29, 7.45, 0.59], [0.84, 5.13, 7.89], [0.0, 3.21, 0.48], [9.47, 5.71, 5.91], [2.23, 7.15, 1.7], [9.21, 2.99, 8.06], [7.82, 1.72, 10.48], [8.23, 4.07, 1.81], [5.1, 6.21, 1.61], [7.72, 0.82, 3.13], [2.91, 8.96, 4.98], [7.82, 7.45, 3.79], [3.52, 0.08, 8.06], [10.58, 5.65, 2.22], [2.52, 3.61, 2.33]]}}, "density": {"method": "The volume that VASP's r²SCAN+rVV10 gave after the learned potential's quench.", "known_error": "It was 4% from the measured density (root mean square) in 45 oxide glasses and dense films.", "g_per_cm3": 5.15}, "thermal_conductivity": {"method": "Calculated by the harmonic theory of Allen and Feldman, in r²SCAN+rVV10 without spin, by our plane-wave PAW DFT code. That relaxed the cell's atoms again at its volume, to 0.003 eV/Å, and found its force constants by perturbation theory, at 500 eV and Γ. They were interpolated to 4×4×4 wavevectors, with the long-ranged forces of the Born charges. A mode's diffusivity sums its couplings to the others by the heat flux, and we gave that sum's delta function a Gaussian's standard deviation of 1 meV, which is four spacings of the lower half of the modes. The modes have Bose–Einstein statistics, and the structure is frozen at every temperature. Anharmonicity, the long free paths of sound waves, any electrons' heat and a film's interfaces are left out.", "known_error": "It usually reads low, and it failed its check on films. For about 55 bulk oxide glasses at room temperature, it gave a median 0.8 of the measured value, and 0.65 to 1.1 for eight in ten. About a quarter of those were measured as diffusivities, which we multiplied by our own heat capacities. For 19 oxide and nitride films the median was 0.8 too, but that range was 0.5 to 1.6, and it predicted the changes between one laboratory's films no better than assuming none. In–Zn and In–Ga–Zn oxides read 0.45 to 0.75, and no oxide of Hf or Zr could be checked. Other temperatures are nearly unchecked, and the cold values can be much lower still, as Si₃N₄'s was at 100 K.", "at_300_k_w_per_m_k": 0.797, "along_x_y_and_z_at_300_k_w_per_m_k": [0.807, 0.811, 0.772], "by_temperature_w_per_m_k": {"100 K": 0.479, "150 K": 0.615, "200 K": 0.7, "250 K": 0.757, "300 K": 0.797, "400 K": 0.846, "500 K": 0.873, "600 K": 0.889}}, "dielectric_response": {"method": "Perturbation theory in r²SCAN+rVV10 by our DFT code, on a shifted 2×2×2 mesh, with the ions' part from the harmonic modes at Γ. One soft mode can dominate that part in a cell.", "known_error": "These weren't themselves checked against measurements. In 356 oxide cells both constants were a median 2% above those of a method in VASP, whose static constant erred by about 25% against measured oxides. That one was 1.6 to 1.8 times too high for five of nine films with much La or Zr, and only 0.4 to 0.6 of the four highest measured constants, those of Nb₂O₅, SrTa₂O₆, LaLuO₃ and a bismuth borate.", "electronic_dielectric_constant": 3.6, "static_dielectric_constant": 12.3, "mean_born_charges_e": {"Ga": 2.87, "O": -1.96, "Zn": 2.09}}, "run_times": ["r²SCAN+rVV10 relaxation, perturbation theory with a field and Allen–Feldman sums in our DFT code (97 atoms): 473 s on 16 vCPUs (AMD EPYC)."]}